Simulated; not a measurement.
{"formula": "SrYSi4N7", "space_group": "P6_3mc", "property": "vacancy", "of": {"defect": "N vacancy", "site": ["N", "6c", 0.4882, 0.5118, 0.7309], "charge": 0}, "method": {"name": "r²SCAN supercell, relaxed in a fixed cell", "program": "dft", "known_error": "In 25 pure metals the vacancy's energy was 0.3 eV from the measured one on average and up to 1.1 eV off, and five vacancies other than O's in compounds with a gap were 0.2 to 1.1 eV too low; no alloy or metallic compound was checked, and of magnetic compounds only two oxides, whose O vacancies were 0.3 and 0.9 eV too high."}, "notes": ["It is in a supercell of 78 atoms that repeats every 10.4 Å.", "In the compound the chemical potential of N is at most its element's, and wherever it is lower, the vacancy costs less by as much.", "Only the neutral defect was calculated, though in a crystal with a gap a charged one may cost less.", "An element's sites are numbered in the order in which the structure lists them.", "The remaining notes are on the crystal's structure and ground state.", "The gap in r²SCAN is typically 20 to 30% too narrow, by our tests."], "structure": {"cell": {"a": 6.017, "c": 9.812}, "sites": [["Sr", "2b", "1/3", "2/3", 0], ["Y", "2b", "1/3", "2/3", 0.3696], ["Si", "2a", 0, 0, 0.4463], ["Si", "6c", 0.1738, 0.8262, 0.6791], ["N", "2a", 0, 0, 0.2556], ["N", "6c", 0.1527, 0.8473, 0.5065], ["N", "6c", 0.4882, 0.5118, 0.7309]], "relaxed_in": "r²SCAN", "starting_structure": "a calculated one from the Materials Project"}, "values": {"formation_energy_with_its_atom_put_in_its_element_eV": 4.34, "the_same_with_no_atom_moved_eV": 4.76, "element_as": "N₂ molecules", "change_of_net_moment_muB": 1.0}, "ground_state": {"method": "r²SCAN", "program": "dft", "energy_above_hull_meV_per_atom": 0, "magnetic_order": "none"}, "notes_on_the_results": {"notes": ["Of the sites that DFT relaxed, the cheapest is N3.", "Relaxing moves the nearest atoms: 2 Si by 0.06 Å inwards on average.", "The crystal's gap in r²SCAN is 3.43 eV, and the vacancy leaves 1.0 electrons in it, about 1.5 eV above the valence band, and 1.0 empty states in it, about 2.7 eV above the valence band.", "A learned potential (PET-OMat) gave DFT its first guesses, and found no other low minimum by pushing the atoms around this vacancy. Also relaxed: N2, 0.11 eV higher (its largest move is Si's 0.34 Å and its highest filled level lies about 1.8 eV above the valence band). A further site was relaxed only with that potential, which puts N1 higher, though it can misrank them."]}, "run_times": {"this_property": ["The learned potential PET-OMat, relaxations of a supercell with a vacancy (77 atoms, 3 defect positions): 3.5 min on 16 vCPUs (AMD EPYC).", "r²SCAN relaxation in a fixed cell, 7 runs (9 k-points): from 29 s (78 atoms, 6 steps) to 60 s (77 atoms, spin-polarised, 6 steps) on 16 vCPUs (AMD EPYC), summing to 5.4 min.", "r²SCAN single point, 11 runs: from 24 s (77 atoms, 9 k-points, spin-polarised) to 71 s (77 atoms, 25 k-points, spin-polarised) on 16 vCPUs (AMD EPYC), summing to 6.6 min.", "r²SCAN single point, 2 runs (26 atoms): 10 s (3×3×3 k-mesh) and 11 s (75 k-points) on 4 vCPUs (AMD EPYC).", "Together these used 4.2 vCPU-hours.", "Its runs, timed or not, include those on the perfect crystal, but not any shared ones behind its element's energy."]}}